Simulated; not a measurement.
{"title": "A matched pair for the selective deposition of Ru: Ru(EtCp)₂, with toluidine as the inhibitor, on TiN(100) and on Si₃N₄", "precursor": "Ru(EtCp)₂ [bis(ethylcyclopentadienyl)ruthenium]", "inhibitor": "toluidine [p-toluidine]", "series": ["Selective deposition: Ru(EtCp)₂ [bis(ethylcyclopentadienyl)ruthenium], after each inhibitor, on two surfaces. The first is bare TiN(100), and the second is amorphous Si₃N₄ with 4.3 NH₂ and 4.3 NH per nm²"], "method": "Plane-wave PAW DFT, on periodic slabs. Learned potentials quenched any glass and proposed the poses and paths, and r²SCAN+rVV10 refined the lowest, so it gives the structures, bond lengths and charges. The other functionals' energies are single points on those structures, with hybrids only where the slab has a gap. A lower pose or path may exist, and only a few sorts of first reaction were searched. On a layer those were up to three sorts at what is left of the surface, and one attack on the inhibitor.", "known_errors": "Such calculations failed our test of whether they predict a measured selectivity. A kinetic rule, which we fixed beforehand, turned their energies into a call of growth on one surface, on the other, or with no selectivity. It was right for 22 of 50 published cases (44%), where always saying “no selectivity” is right for 25. Of the 25 selective cases it got 6 and had 3 backwards, and it called 9 of the other 25 selective. Where all the functionals agreed it was right for 19 of 38. On 24 further cases it got 11, as does that same guess. This tests the slabs, the energies and that rule together, and says nothing of any one energy's accuracy. The simpler comparisons of rates that are given here weren't tested themselves, and neither they nor the methods' agreement should be read as a forecast of whether or where a film grows. Each surface is one small, ideal patch, which is taken to stay as it is. A rate is that of the most reactive site that was found, however scarce, so a face with few such sites can seem as reactive as one with many. Steps, grain boundaries, dirt, later reactions, the precursor's decomposition in the gas and the growth of nuclei are left out, so a ratio of first steps' rates isn't a film's selectivity. This method's transition states missed our check against measurements: r²SCAN+rVV10 put 18 of 19, mostly of small molecules on silicon and metals, lower against the gas than experiments do, and was off by 0.38 eV on average (76% of their mean size, or 3.7 decades in a rate at 250 °C), and rev-vdW-DF2 by 0.30 eV (59%). A second check judged r²SCAN+rVV10's mean errors by pass marks that we fixed beforehand. Its measurements are mostly of small molecules, and its desorptions mostly of weakly bound ones, near 200 K. The 55 free-energy barriers to desorption from metals were 22% off, mostly too high, which passes, but is no better than guessing one value for all (rev-vdW-DF2 was 30% off, mostly too low, and misses). Without Au and Ag r²SCAN+rVV10's error is 32%, which would miss. The 31 on bare oxides and graphite were 18% off, which passes (rev-vdW-DF2 was 29% off, and misses). The 20 prefactors of desorption were 1.5 decades off, mostly too high, which only just passes, but is no better than guessing one value for all. The 16 free-energy barriers to a first reaction on metals were 26% off, mostly too low, which misses (rev-vdW-DF2 was 26% off, mostly too low, and misses). The 14 free-energy barriers to a layer's decomposition on metals were 51% off, mostly too high, which misses, and is no better than guessing one value for all (rev-vdW-DF2 was 50% off, and misses). The worst was four times too high, in a perfect layer that left its fragments no free site, and 3 more layers gave no value. The 10 chances that a precursor reacts at a collision were 4.2 decades off, too high in 8, which misses, and is no better than guessing one value for all (rev-vdW-DF2 was 4.0 decades off, too high in 8, and misses). About half of those references are our estimates from the dose that saturates a face, whereas the calculation is for its best site. The 12 chances that H₂ or CH₄ reacts at a collision with a metal were 1.6 decades off, too high in 12, which passes (rev-vdW-DF2 was 1.0 decades off, too high in 10, and passes). The 43 full layers' densities were 27% off, which misses. On metals the outcome was right for 42 of 43 molecules that react on heating, and 18 of 27 that leave whole, which misses. Another 5 of its slowest cases hadn't ended. No rate was checked for a precursor of Mo, Ru or Hf, on a native oxide, or for any precursor on a layer. The Si₃N₄ slab isn't in its lowest form. The values here count from the slab as it was prepared, unless they say otherwise.", "definitions": "Energies are electronic ones, in eV, with no zero-point term. A binding energy, a top and a reaction energy count from the surface and the molecule apart, and are negative where they lie lower. A reaction's top is its highest saddle, or what stands in for one, and its products may lie higher still. Its barrier is that top above the whole molecule's bound state, as it's given. No barrier was searched between that state and the gas or a path's start, so the desorption barrier is taken as the binding's size. A reaction's values are those of the site where its path was followed, and its product may lie lower at another. A table of the fastest reaction's rates takes each method's own fastest at each temperature. But on a layer each reaction's way in from the gas was followed too, and gives the top where it's the harder step. A star marks what is bound to the surface, and ·H a molecule or ligand that has taken up a hydrogen.", "rates": {"about": "Rates are by transition-state theory, from each named method's energies on r²SCAN+rVV10's structures, with a value for each temperature. The spread is the range of the methods' logarithms. rev-vdW-DF2 and optB88-vdW are close kin, so their agreement shows little. Gases are ideal, with their translation, rigid rotation, symmetry number and spin. Calculated vibrations are r²SCAN+rVV10's harmonic ones, of the whole molecule and of the surface's light atoms that it engages. A small imaginary one counts as real, and any under 50 cm⁻¹ is raised to that. Estimated vibrations come from a rule of ours, which turns a gas's rigid motions into soft vibrations and is fitted to calculated ones, so their prefactors are only typical ones. On 919 calculated states, most of them outside that fit, it misses the free energy's thermal part by 12% on average (about 13-fold in a rate at 280 °C), and by far more with bulky ligands, so it's shifted to match a like calculated state where there is one. For a bulky precursor that is bonded or reacting on an insulator's layer, that shift instead comes from fits of ours to how tightly its structure is held, made on about 4,000 calculated states. With each face left out in turn, they miss those states' thermal part by 5% on average (about threefold in a rate at 250 °C). They're less sure in the most crowded states, and at a top that is no saddle. On a conductor's layer the same fits are used, and are less sure, since they were made on insulators. They're corrected there by half of their mean miss on the clean face, for that precursor or else for others. Every site is taken to cover 0.2 nm², to match the calculated one, to ignore its neighbours and to trap each molecule that strikes it while it's empty. Desorption follows from that by detailed balance. “At once” marks a constant over kT/h, about 10¹³ s⁻¹, where this theory fails and no spread is given. A reaction's rate is how fast an unreacted site is converted for good, if that were its only reaction. A product can fall back until its by-product leaves, or until a further step uses it up, which is assumed to take a second. Only the time that a site spends unreacted is counted, so a rate can exceed that step's. An H atom that splits off an arriving molecule on a metal is assumed not to return. The rate includes the wait for a molecule, so it can't exceed the collisions, and methods that all reach that limit may still differ on the barrier. Tunnelling, other conformers and a weakly bound molecule's free gliding are left out, so the spread isn't the whole error. These are single steps on an ideal face, and not rates of growth.", "celsius": [150, 250, 350], "pressures_Pa": {"precursor": 10, "inhibitor": 100}}, "surfaces": {"TiN(100)": {"is": "bare TiN(100)", "work_function_eV": {"r²SCAN+rVV10": 2.79}}, "Si₃N₄": {"is": "amorphous Si₃N₄ with 4.3 NH₂ and 4.3 NH per nm²", "note": "This is one patch of 1.2 nm² of one glass, whose sites differ from each other and from other patches'. Its top has tetrahedra that share an edge, which may be unusually reactive.", "slab's_band_edges_from_the_vacuum_eV": {"r²SCAN+rVV10": {"highest_filled": -4.53, "lowest_empty": -0.76}, "HSE06-D3(BJ)": {"highest_filled": -5.15, "lowest_empty": -0.75}}}}, "precursor_on_the_clean_surfaces": {"TiN(100)": {"cell": "1.16 nm², 104 atoms before the gas, 3×3 k-points and 510 eV", "doubts": ["Some of these results are doubtful; see the notes after them."], "whole_molecule": {"held_by": "no bond or hydrogen bond, going by distances", "shortest_distances_Å": {"its C to the face's Ti": 2.78}, "bader_charge_of_the_bound_molecule_e": -0.08, "binding_energy_eV": {"r²SCAN+rVV10": -1.09, "rev-vdW-DF2": -0.86, "optB88-vdW": -1.1, "spread": "0.24 eV (22%)"}, "vibrations": "calculated", "desorption": {"log10_prefactor_per_second_at_250_C": 17.9, "log10_rate_constant_per_second": {"r²SCAN+rVV10": [5.9, 8.2, 9.8], "rev-vdW-DF2": [8.6, 10.4, 11.6], "optB88-vdW": [5.8, 8.2, 9.7], "spread": [2.8, 2.2, 1.9]}}}, "fastest_reaction_by_r²SCAN+rVV10_at_250_C": {"equation": "Ru(EtCp)₂ → C₁₄H₁₇Ru* + H*, by C–H scission, on the face's metal atoms", "doubts": ["Some of these results are doubtful; see the notes after them."], "sort": "scission of one of its C–H bonds on the face's metal atoms", "lengths_at_its_top_Å": {"C–H, parting": 2.07}, "bader_charge_of_the_gas's_atoms_at_its_end_e": -1.14, "reaction_energy_eV": {"r²SCAN+rVV10": -0.68, "rev-vdW-DF2": -0.2, "optB88-vdW": -0.58, "spread": "0.48 eV (71%)"}, "vibrations": "calculated", "log10_prefactor_per_second_at_250_C": 13.2, "notes_on_the_results": {"doubts": ["By r²SCAN+rVV10 at 250 °C its H could return within a second, so its rate holds only if that H is carried off.", "On its path the molecule comes near its periodic image, so the values include that contact.", "Its reaction energy is that of a lower form of the product, to which no way was calculated."]}}, "other_reactions": [{"equation": "Ru(EtCp)₂ → C₁₄H₁₇Ru* + H*, by C–H scission, with the H going to the face's N", "doubts": ["Some of these results are doubtful; see the notes after them."], "r²SCAN+rVV10": {"reaction_energy_eV": -0.38}, "notes_on_the_results": {"doubts": ["At 250 °C its product mostly falls back.", "On its path the molecule comes near its periodic image, so the values include that contact."]}}, {"equation": "Ru(EtCp)₂ → Ru(EtCp)* + EtCp*", "r²SCAN+rVV10": {"reaction_energy_eV": -1.98}}], "notes_on_the_results": {"doubts": ["The program warned of the electronic state or energy of the bound molecule (density in vacuum)."]}}, "Si₃N₄": {"cell": "1.16 nm², 105 atoms before the gas, 1×1 k-points and 510 eV", "doubts": ["Some of these results are doubtful; see the notes after them."], "whole_molecule": {"held_by": "no bond or hydrogen bond, going by distances", "shortest_distances_Å": {"its H to the face's Si": 2.65}, "bader_charge_of_the_bound_molecule_e": -0.01, "binding_energy_eV": {"r²SCAN+rVV10": -0.91, "rev-vdW-DF2": -0.8, "optB88-vdW": -1.08, "HSE06-D3(BJ)": -1.05, "ωB97M-V": -1.04, "spread": "0.28 eV (31%)"}, "vibrations": "calculated", "desorption": {"log10_prefactor_per_second_at_250_C": 17.6, "log10_rate_constant_per_second": {"r²SCAN+rVV10": [8.0, 9.8, 11.0], "rev-vdW-DF2": [9.3, 10.9, 12.0], "optB88-vdW": [6.0, 8.2, 9.7], "HSE06-D3(BJ)": [6.3, 8.5, 9.9], "ωB97M-V": [6.5, 8.6, 10.0], "spread": [3.3, 2.7, 2.3]}}}, "fastest_reaction_by_r²SCAN+rVV10_at_250_C": {"equation": "N–H* + Ru(EtCp)₂ → N–Ru(EtCp)* + EtCpH", "doubts": ["Some of these results are doubtful; see the notes after them."], "sort": "exchange of its EtCp with the face's N–H", "lengths_at_its_top_Å": {"N–H, parting": 1.43, "H–C, forming": 1.29, "Ru–N, forming": 2.11}, "reaction_energy_with_the_by_product_in_the_gas_eV": {"r²SCAN+rVV10": 1.74, "rev-vdW-DF2": 1.67, "optB88-vdW": 1.47, "HSE06-D3(BJ)": 1.69, "ωB97M-V": 1.82, "spread": "0.35 eV (20%)"}, "desorption_barrier_of_the_by_product_eV": {"r²SCAN+rVV10": 0.66, "rev-vdW-DF2": 0.56, "optB88-vdW": 0.74, "HSE06-D3(BJ)": 0.54, "ωB97M-V": 0.48, "spread": "0.26 eV (39%)"}, "vibrations": "calculated", "log10_prefactor_per_second_at_250_C": 12.3, "notes_on_the_results": {"doubts": ["A stretch of its way has no located saddle, and a higher one may lie there.", "A path with a saddle 0.18 eV lower was passed over, for its poorer product or its other stages."]}}, "notes_on_the_results": {"doubts": ["The bound molecule comes within 2.7 Å of its periodic image, so its energy includes that contact."]}}}, "inhibitor_on_the_clean_surfaces": {"TiN(100)": {"cell": "1.16 nm², 104 atoms before the gas, 3×3 k-points and 510 eV", "whole_molecule": {"held_by": "1 bond between its N and the face's Ti", "shortest_distances_Å": {"its N to the face's Ti": 2.37}, "bader_charge_of_the_bound_molecule_e": -0.09, "binding_energy_eV": {"r²SCAN+rVV10": -1.52, "rev-vdW-DF2": -1.3, "optB88-vdW": -1.48, "spread": "0.22 eV (14%)"}, "vibrations": "calculated", "desorption": {"log10_prefactor_per_second_at_250_C": 18.4, "log10_rate_constant_per_second": {"r²SCAN+rVV10": [1.4, 6.8], "rev-vdW-DF2": [4.0, 6.8, 8.6], "optB88-vdW": [1.9, 7.2]}}}, "fastest_reaction_by_r²SCAN+rVV10_at_250_C": {"equation": "toluidine → C₇H₈N* + H*, by N–H scission, with the H going to the face's N", "doubts": ["Some of these results are doubtful; see the notes after them."], "sort": "scission of its N–H bond at the face's N", "lengths_at_its_top_Å": {"N–H, parting": 1.39, "H–N, forming": 1.25}, "bader_charge_of_the_gas's_atoms_at_its_end_e": -0.32, "vibrations": "calculated and estimated", "log10_prefactor_per_second_at_250_C": 13.2, "notes_on_the_results": {"doubts": ["By r²SCAN+rVV10 at 250 °C its H could return within a second, so its rate holds only if that H is carried off."]}}, "other_reactions": [{"equation": "toluidine → C₇H₈N* + H*, by C–H scission, with the H going to the face's N", "notes_on_the_results": {"doubts": ["At 250 °C its product mostly falls back."]}}, {"equation": "toluidine → C₇H₈N* + H*, by C–H scission, on the face's metal atoms", "doubts": ["Some of these results are doubtful; see the notes after them."], "notes_on_the_results": {"doubts": ["Its reaction energy is that of a lower form of the product, to which no way was calculated."]}}]}, "Si₃N₄": {"cell": "1.16 nm², 105 atoms before the gas, 1×1 k-points and 510 eV", "whole_molecule": {"held_by": "2 hydrogen bonds between its H and the face's N and 1 hydrogen bond between its N and the face's H", "shortest_distances_Å": {"its H to the face's N": 2.07, "its N to the face's H": 2.17}, "bader_charge_of_the_bound_molecule_e": -0.02, "binding_energy_eV": {"r²SCAN+rVV10": -0.91, "rev-vdW-DF2": -0.83, "optB88-vdW": -0.99, "HSE06-D3(BJ)": -1.0, "ωB97M-V": -0.95, "spread": "0.17 eV (19%)"}, "vibrations": "calculated", "desorption": {"log10_prefactor_per_second_at_250_C": 18.0, "log10_rate_constant_per_second": {"r²SCAN+rVV10": [8.5, 10.3, 11.5], "rev-vdW-DF2": [9.5, 11.1, 12.2], "optB88-vdW": [7.6, 9.6, 10.9], "HSE06-D3(BJ)": [7.4, 9.5, 10.8], "ωB97M-V": [8.0, 9.9, 11.2], "spread": [2.1, 1.6, 1.4]}}}, "fastest_reaction_by_r²SCAN+rVV10_at_250_C": {"equation": "toluidine → C₇H₈N* + H*, by N–H scission, opening one of the face's Si–N bonds", "sort": "scission of its N–H bond", "lengths_at_its_top_Å": {"N–H, parting": 1.03, "N–Si, parting": 2.64, "H–N, forming": 2.03, "N–Si, forming": 1.96}, "bader_charge_of_the_gas's_atoms_at_its_end_e": -0.42, "vibrations": "calculated", "log10_prefactor_per_second_at_250_C": 12.0}, "other_reactions": [{"equation": "NH₂* + toluidine → C₇H₈N* + NH₃", "doubts": ["Some of these results are doubtful; see the notes after them."], "r²SCAN+rVV10": {"reaction_energy_with_the_by_product_in_the_gas_eV": -0.28}, "notes_on_the_results": {"doubts": ["On its path the molecule comes near its periodic image, so the values include that contact."]}}]}}, "inhibitor_layers": {"TiN(100)": {"form": "a layer of C₇H₈N from toluidine, held by N–Ti bonds (toluidine → C₇H₈N* + ½ H₂)", "doubts": ["Some of these results are doubtful; see the notes after them."], "molecules_in_the_cell": 10, "molecules_per_nm2": 5.6, "height_Å": 7.7, "bonds_to_the_face": {"N–Ti": {"for_each_molecule": 1.0, "mean_Å": 1.96}}, "share_of_the_face_hidden_from_above": 1.0, "widest_opening_from_above_Å": 0.0, "widest_opening_with_one_missing_Å": 1.4, "energy_of_adding_the_first_eV": {"r²SCAN+rVV10": -1.39, "rev-vdW-DF2": -1.08, "optB88-vdW": -1.31, "spread": "0.31 eV (22%)"}, "notes_on_the_results": {"doubts": ["The program warned of the cell with 11 molecules (density in vacuum)."]}}, "Si₃N₄": {"no_layer": "No layer was built, since by r²SCAN+rVV10 the whole molecule leaves within a second even at 100 °C, and no reaction that was found would leave a lasting product within an hour at 1 kPa and up to 400 °C."}}, "precursor_on_a_full_layer": {"TiN(100)": {"cell": "1.78 nm², with 320 atoms in the slab and its layer, 2×2 k-points and a cutoff of 510 eV", "not_searched": ["The clean face's reaction Ru(EtCp)₂ → Ru(EtCp)* + EtCp* wasn't searched here.", "The clean face's reaction Ru(EtCp)₂ → C₁₄H₁₇Ru* + H*, by C–H scission, with the H going to the face's N wasn't searched here."], "whole_molecule": {"held_by": "no bond or hydrogen bond, going by distances", "shortest_distances_Å": {"its H to an inhibitor's H": 2.12}, "height_of_its_Ru_above_the_undisturbed_layer's_highest_heavy_atom_Å": 4.0, "bader_charge_of_the_bound_molecule_e": 0.0, "binding_energy_eV": {"r²SCAN+rVV10": -0.57, "rev-vdW-DF2": -0.51, "optB88-vdW": -0.75, "spread": "0.24 eV (42%)"}, "vibrations": "estimated", "desorption": {"log10_rate_constant_per_second": {"r²SCAN+rVV10": [12.8, "at once", "at once"], "rev-vdW-DF2": ["at once", "at once", "at once"], "optB88-vdW": [10.6, 12.1, 13.0]}}}}}, "precursor_on_a_layer_with_one_molecule_missing": {"TiN(100)": {"cell": "1.78 nm², with 304 atoms in the slab and its layer, 2×2 k-points and a cutoff of 510 eV", "not_searched": ["The clean face's reaction Ru(EtCp)₂ → Ru(EtCp)* + EtCp* wasn't searched here.", "The clean face's reaction Ru(EtCp)₂ → C₁₄H₁₇Ru* + H*, by C–H scission, with the H going to the face's N wasn't searched here."], "whole_molecule": {"held_by": "no bond or hydrogen bond, going by distances", "shortest_distances_Å": {"its H to an inhibitor's C": 2.58}, "height_of_its_Ru_above_the_undisturbed_layer's_highest_heavy_atom_Å": 2.9, "bader_charge_of_the_bound_molecule_e": 0.01, "binding_energy_eV": {"r²SCAN+rVV10": -0.74, "rev-vdW-DF2": -0.65, "optB88-vdW": -0.95, "spread": "0.30 eV (41%)"}, "vibrations": "estimated", "desorption": {"log10_prefactor_per_second_at_250_C": 18.2, "log10_rate_constant_per_second": {"r²SCAN+rVV10": [10.8, 12.2, "at once"], "rev-vdW-DF2": [11.8, "at once", "at once"], "optB88-vdW": [8.3, 10.2, 11.5], "spread": [null, null]}}}}}, "comparison": {"about": "These are calculated steps on ideal slabs, and no forecast of whether or where a film grows, even where the methods agree. A rule that we built on such steps called 22 of 50 published cases of selective deposition rightly (44%), where always saying “no selectivity” gets 25. What follows comes from the same states as the rates above. The precursor's uptake is how often an empty site gains it for at least a second. Where the bound molecule stays that long, every collision is assumed to count, less any that a calculated saddle before that state turns back. Otherwise it's the collisions times the chance of its likeliest reaction that leaves its central atom there. It has a range where a product can fall back or carry that atom off, or where the whole molecule, if it ignored its neighbours, would fill most sites but leaves within a second, as the further step that uses that state up takes a second or no time. Where r²SCAN+rVV10 has a by-product leave within that second, its calculated exit is the further step, and gives no range. By our own criterion the inhibitor stays where a lone molecule takes the layer's form within 100 s at 100 Pa, and then can't return to the gas within a second. A form that loses an H to a metal, or an acidic one to a bare metallic nitride's N or a metal's adsorbed O (whose hop to the metal is assumed), stays instead unless it's over 0.2 eV uphill in free energy, with that H adsorbed or gone as H₂ at 0.1 Pa, and always where we lack the H's energy. The layer is then taken to be complete, unless heat removes one of its molecules, or takes one over the top of a scission on a metal (other than a β hydrogen's), within a second, which may only thin it, and the precursor then has no rate. Nor has it where a form that wouldn't last crosses such a top, or loses one of two fragments other than H, sooner than it returns to the gas. Otherwise, where no form stays the surface is taken to be clean, though a few molecules may still break there, and where only another form does, whose layer wasn't calculated, the precursor has no rate. A layer is full by our own cut-off on what a further molecule gains, and a missing molecule's site is as it was before the inhibitor came. Further bonds, cross-links and reactions of a molecule's leftover ligands are left out, and only a few sorts of loss were searched. A form that has given off a by-product is assumed not to return, though on a hydroxylated oxide it might, by taking a neighbouring OH's proton.", "the_inhibitor's_fate": {"TiN(100)": {"note": "These leave out its decomposition, which has no calculated rate.", "r²SCAN+rVV10": ["stays unless it decomposes", "stays unless it decomposes", "stays but may not fill its layer"], "rev-vdW-DF2": ["stays but may not fill its layer", "stays but may not fill its layer", "stays but may not fill its layer"], "optB88-vdW": ["stays unless it decomposes", "stays unless it decomposes", "stays but may not fill its layer"]}, "Si₃N₄": {"r²SCAN+rVV10": ["reacts too slowly to stay", "reacts too slowly to stay", "reacts too slowly to stay"], "rev-vdW-DF2": ["reacts too slowly to stay", "reacts too slowly to stay", "reacts too slowly to stay"], "optB88-vdW": ["reacts too slowly to stay", "reacts too slowly to stay", "reacts too slowly to stay"], "HSE06-D3(BJ)": ["reacts too slowly to stay", "reacts too slowly to stay", "reacts too slowly to stay"], "ωB97M-V": ["reacts too slowly to stay", "reacts too slowly to stay", "reacts too slowly to stay"]}}, "log10_of_the_precursor's_uptake_on_TiN(100)_over_that_on_Si₃N₄": {"without the inhibitor": {"r²SCAN+rVV10": ["16.6 to 21.8", "13.5 to 17.7", "11.4 to 15.0"], "rev-vdW-DF2": ["14.8 to 18.7", "12.1 to 15.2", "10.2 to 12.9"], "optB88-vdW": ["14.2 to 17.1", "11.6 to 13.9", "9.8 to 11.8"], "spread": [4.7, 3.8, 3.2]}}, "at_250_C": {"the inhibitor": "By r²SCAN+rVV10, on TiN(100) the inhibitor stays unless it decomposes, and on Si₃N₄ it reacts too slowly to stay. On TiN(100) the layer's form lasts only if the H that it loses is carried off. On TiN(100) no rate is given for the layer's loss by heat or H₂.", "without the inhibitor": "By r²SCAN+rVV10, on TiN(100) the precursor is taken up by reacting (Ru(EtCp)₂ → C₁₄H₁₇Ru* + H*, by C–H scission, on the face's metal atoms), at about 10^-3 s⁻¹, or at about 10^1 s⁻¹ if the product of another path (Ru(EtCp)₂ → C₁₄H₁₇Ru* + H*, by C–H scission, with the H going to the face's N), which can fall back, is used up at once. On TiN(100) that holds only if the H that it loses doesn't return. On Si₃N₄ the precursor is taken up by reacting (N–H* + Ru(EtCp)₂ → N–Ru(EtCp)* + EtCpH), at under 10^-10 s⁻¹. On Si₃N₄ part of that reaction's way has no calculated top, so the rate may be too high. On Si₃N₄ that reaction may have an easier way than the one that is given, so the rate may be too low. Its calculated uptake is at least tenfold faster on TiN(100) by all 3 methods."}}, "run_times": {"about": "Measured hours of all the calculations that this pair draws on, most of which other records share. A card is a GPU.", "programs": ["dft", "dft", "PET-MAD-S 1.6.0", "simple-dftd3 1.7"], "r²SCAN+rVV10": {"core_hours": 1588.28, "card_hours": 0.33}, "rev-vdW-DF2": {"core_hours": 138.71}, "optB88-vdW": {"core_hours": 163.2}, "HSE06-D3(BJ)": {"core_hours": 5.4, "card_hours": 0.04}, "ωB97M-V": {"core_hours": 28.26, "card_hours": 0.06}, "searches, and other runs": {"core_hours": 748.48, "card_hours": 0.22}}}